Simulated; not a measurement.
{"formula": "CsH2ClF8", "space_group": "P-1", "property": "refractive index and optical absorption", "method": {"name": "r²SCAN by independent particles, moved to HSE06's gap, without excitons, local fields, phonons or spin–orbit coupling", "program": "dft", "known_error": "In our tests on 54 crystals with direct gaps over 1.2 eV, it missed the refractive index measured below the gap by 3% on average, while Abbe numbers were about a quarter too high, and absorption near the edge was often only half the measured."}, "notes": ["The onsets share the error of HSE06's gap. In our tests on 150 semiconductors to which it gave 1 to 4 eV, HSE06 missed the measured gap by 0.3 eV on average, and was up to about 1 eV too narrow in ionic ones.", "Coordinates of k are in the reciprocal axes of the conventional cell.", "The remaining notes are on the crystal's structure and ground state.", "The gap of a halide in r²SCAN is typically 25 to 35% too narrow, by our tests."], "caution": "The crystal's structure or ground state is in some doubt; see the notes after the results.", "structure": {"cell": {"a": 5.27, "b": 5.391, "c": 6.892, "alpha": 80.43, "beta": 82.34, "gamma": 84.63}, "sites": [["Cs", "1a", 0, 0, 0], ["H", "2i", 0.3914, 0.1839, 0.3072], ["Cl", "1g", 0, 0.5, 0.5], ["F", "2i", 0.0727, 0.5545, 0.7349], ["F", "2i", 0.2585, 0.6748, 0.3779], ["F", "2i", 0.2139, 0.2093, 0.521], ["F", "2i", 0.4621, 0.165, 0.1769]], "relaxed_in": "r²SCAN", "starting_structure": "a calculated one from the Alexandria database"}, "values": {"refractive_index_at_long_wavelengths": 1.63, "electronic_permittivity": 2.64, "refractive_index_at_589_nm": 1.68, "refractive_index_at_589_nm_by_polarisation": {"at 33° from a": 1.64, "at 15° from c": 1.67, "at 38° from b": 1.71}, "birefringence_at_long_wavelengths": 0.048, "birefringence_at_589_nm": 0.071, "abbe_number": 16, "onset_of_direct_absorption_at_1_per_μm_eV": 3.98, "onset_above_band_gap_eV": 0.0, "onset_of_direct_absorption_at_10_per_μm_eV": 4.01, "direct_absorption_at_589_nm_per_μm": 0, "efficiency_of_an_ideal_solar_cell_0.5_μm_thick_by_direct_absorption_percent": 0.0}, "ground_state": {"method": "r²SCAN", "program": "dft", "energy_above_hull_meV_per_atom": 46, "magnetic_order": "none"}, "notes_on_the_results": {"notes": ["Every transition is moved up by 0.89 eV, which makes the least direct gap 3.98 eV, as in HSE06. That is also its band gap.", "The transition across r²SCAN's least direct gap, at the zone-boundary point k = (0.5, 0, 0.5), is weak: its Kane energy 2|p|²/m is 0.53 eV, as a mean over polarisations. The first transition at that point whose mean Kane energy is 1 eV or more lies 1.30 eV higher. But absorption is strong just above that gap, so the transition across the least direct gap doesn't describe the edge.", "Some polarisation reaches 1 per μm at 3.98 eV, and each has done so by 4.71 eV. But they don't all reach it at once until 5.67 eV.", "Up to 11 eV, the mean ε₂, smoothed by 0.1 eV, has 9 peaks, of which the lowest in energy and the most prominent are 3.3 at 4.1 eV, 4.5 at 5.3 eV, 4.8 at 7.6 eV and 4.7 at 8.4 eV.", "The remaining notes are on the crystal's structure and ground state.", "The crystal's relaxation moved far from the starting structure."]}, "run_times": {"this_property": ["HSE06 single point with band energies (12 atoms, 32 k-points, bands at 4 k-points): 12 s on 16 vCPUs (Intel Xeon).", "r²SCAN single point with independent-particle optics (12 atoms, 96 k-points, 24-point k-mesh for the optics, 77 bands, k·p interpolation between the k-points): 51 s on 4 vCPUs (Intel Xeon).", "r²SCAN single point with independent-particle optics (12 atoms, 96 k-points, 1 k-point for the optics, 21 empty bands): 31 s on 4 vCPUs (Intel Xeon).", "Together these used 8.7 vCPU-minutes."]}}